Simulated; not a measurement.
{"formula": "AgCd2InS4", "space_group": "I-42m", "property": "point defect", "of": {"defect": "Mg on In's site"}, "method": {"name": "HSE06 supercell at one k-point, with the atoms held where r²SCAN+rVV10 left them after a search in PBEsol, and corrected for its size", "program": "VASP 6.6.1, with our DFT code for the band gap and the permittivities, and pydefect 0.10.1 for the correction", "known_error": "Only two deep acceptors' levels were checked, which were 0.06 and 0.13 eV deeper than measured."}, "notes": ["Charges from +1 to −1 were calculated, in a supercell of 48 atoms whose images lie 10.9 Å apart. There, at one mean-value k-point, away from Γ, VASP relaxed eight defect structures with PBEsol, and then, with r²SCAN+rVV10, the best at each charge that the defect held. A relaxation stops, often at its first step in the second functional, once it is predicted to gain under 4 meV more in the first or 8 meV in the second, and that gain is counted. One that runs out of steps may have up to 50 meV left. The size correction (after Kumagai and Oba) uses a static permittivity of 9.1 to 9.3 by axis.", "Only the nearest neighbours are listed, so longer bonds may be left out.", "The remaining notes are on the crystal's structure and ground state.", "r²SCAN+rVV10 puts Cu's and Ag's filled d levels too high, so such a compound's gap is typically 0.6 to 1.1 eV too narrow, and can close."], "caution": "Some of these results are doubtful; see the notes after them.", "values": {"host_band_gap_eV": 1.76, "stable_charges": [0, -1], "transition_levels": [{"charges": "0/-1", "above_valence_band_eV": null, "below_conduction_band_eV": null}]}, "structure": {"cell": {"a": 5.864, "c": 11.463}, "sites": [["Ag", "2a", 0, 0, 0], ["Cd", "4d", 0, 0.5, 0.25], ["In", "2b", 0, 0, 0.5], ["S", "8i", 0.2444, 0.2444, 0.377]], "relaxed_in": "r²SCAN+rVV10", "starting_structure": "a calculated one from the Alexandria database"}, "ground_state": {"method": "r²SCAN+rVV10", "program": "our DFT code", "energy_above_hull_meV_per_atom": 5, "magnetic_order": "none"}, "notes_on_the_results": {"notes": ["VASP then ran HSE06 on three of the defect's structures and on the perfect cell, with the atoms held. Those are the states that were stable in r²SCAN or might become so, and the hybrid hasn't tested any other charge. The valence-band top is the perfect cell's highest level, moved by r²SCAN's step from its k-point to the true top, and the gap of 1.8 eV is HSE06's by our DFT code.", "A carrier is widely spread in the hybrid. In so small a cell its exchange with itself and the size correction then make its level too deep, so that isn't settled. In our tests such acceptors came out 0.15 to 0.35 eV deeper than measured.", "As the Fermi level rises through the gap, the defect's charge goes from 0 to −1. (0/−1) isn't settled, and came out 0.14 eV above the valence-band top and 1.62 eV below the conduction-band bottom. No positive state was found to be stable in the gap (though the crossing (+1/0) lies only 0.13 eV inside the valence band).", "Counting from the valence-band top, the study from r²SCAN+rVV10's energies, in the same gap, has (0/−1) shallow, about 0.099 eV from the valence-band top by a hydrogen-like model.", "At a charge of −1, it has 4 S at 2.41 Å, where In had 4 S at 2.47 Å. At a charge of 0, with one unpaired electron, it has 4 S at 2.42 Å, where In had 4 S at 2.47 Å.", "At a charge of 0 a carrier has a wide orbital, which in so small a cell gains up to 0.11 eV too much by exchange with itself, so it may be bound that much less."]}, "run_times": {"this_property": ["Our DFT code, r²SCAN single point, 2 runs (8 atoms): 9 s (75 k-points) and 10 s (200 k-points) on 4 vCPUs (AMD EPYC).", "Our DFT code, r²SCAN single point with band energies, 3 runs (8 atoms): from 7 s (75 k-points, bands at 3 k-points) to 15 s (75 k-points, bands at 49 k-points) on 4 vCPUs (AMD EPYC), summing to 32 s.", "Our DFT code, HSE06 single point (8 atoms, 75 k-points): 25 s on 16 vCPUs (AMD EPYC).", "Our DFT code, r²SCAN DFPT Γ-point phonons, permittivity and Born charges with their ground state (8 atoms, 147 k-points, 8×8×8 k-mesh for the density and further k-points of its own for the field's response): 71 s on 16 vCPUs (AMD EPYC).", "pydefect, finite-size charge corrections, 9 runs: 2 to 3 s each on 4 vCPUs, summing to 25 s.", "Its runs, timed or not, include those on the perfect crystal, and the semilocal search for the defect's structures."]}}